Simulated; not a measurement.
{"formula": "La4MgGe2", "space_group": "Cc", "property": "plasma frequency and Fermi velocity", "method": {"name": "r²SCAN", "program": "The DFT code and BoltzTraP2 26.3.1", "known_error": "In our tests on 28 metals, its plasma frequencies missed the measured ones by 13% in the median and were mostly too high, most of all in the magnets Fe and FeSn, at 1.7 and 2.6 times the measured."}, "notes": ["BoltzTraP2 interpolated the bands from 2861 irreducible k-points. The sums over the Fermi surface are at 300 K, without spin–orbit coupling. The plasma frequency is Drude's, unscreened. All electrons are taken to have one mean free path λ, which isn't calculated. Correlations that make electrons heavier are left out."], "structure": {"cell": {"a": 9.734, "b": 12.041, "c": 8.538, "beta": 122.13}, "sites": [["La", "4a", 0, 0.0382, 0], ["La", "4a", 0.0338, 0.4017, 0.226], ["La", "4a", 0.27, 0.3165, 0.7321], ["La", "4a", 0.4049, 0.2179, 0.2669], ["Mg", "4a", 0.284, 0.0564, 0.8886], ["Ge", "4a", 0.1539, 0.1601, 0.3851], ["Ge", "4a", 0.2363, 0.4358, 0.0519]], "relaxed_in": "r²SCAN", "starting_structure": "a calculated one from the Alexandria database"}, "values": {"plasma_frequency_eV": 1.0, "rms_fermi_velocity_1e5_m_per_s": 1.31, "resistivity_times_mean_free_path_1e-16_ohm_m2": 70.5, "lowest_plasma_frequency_eV": 0.96, "highest_plasma_frequency_eV": 1.04, "resistivity_times_mean_free_path_along_best_axis_1e-16_ohm_m2": 66.5, "resistivity_times_mean_free_path_along_worst_axis_1e-16_ohm_m2": 76.6}, "ground_state": {"method": "r²SCAN", "program": "dft", "energy_above_hull_meV_per_atom": 112, "magnetic_order": "none"}, "notes_on_the_results": {"notes": ["The plasma frequency is 1.04 eV at 13° from a, 1.00 along b and 0.96 at 13° from the normal to the ab plane, with a root mean square of 1.00. On their own k-mesh, these sums have 0.68 states per eV and atom at the Fermi level.", "The resistivity times λ is 66.5 × 10⁻¹⁶ Ω m² at 12° from a, 69.0 along b and 76.6 at 12° from the normal to the ab plane, with a harmonic mean of 70.5."]}, "run_times": {"this_property": ["r²SCAN single point with band energies, 10 runs (14 atoms, 120 k-points): from 49 s (bands at 60 k-points) to 5.8 min (bands at 1,430 k-points) on 16 vCPUs, summing to 28 min.", "BoltzTraP2, band interpolation and Boltzmann transport, 5 runs (14 atoms, 8 bands): from 3 s (60 irreducible k-points) to 39 s (2,861 irreducible k-points) on 4 vCPUs (AMD EPYC), summing to 56 s.", "Together these used 7.4 vCPU-hours."]}}